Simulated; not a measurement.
{"film": "amorphous In–Zn oxide (In:Zn = 1:3)", "defect": "one H in an oxygen vacancy", "series": "Single H atoms in oxygen vacancies in amorphous In–Zn oxide (In:Zn = 1:3), from site to site", "method": "Plane-wave PAW DFT in our DFT code, at the one k-point (¼, ¼, ¼) and at the film's own fixed lattice. r²SCAN found the structures, with the middle of a smooth cutoff at 330 eV in the searches and then at 540 eV. HSE06, DD-PBE0 and HISS are single points at those structures, at 510 eV. DD-PBE0 has 1/ε∞ = 0.252 of exact exchange, by the film's calculated ε∞, and HISS is a double range-separated hybrid. An even number of electrons was relaxed without spin, and then tested for a lower magnetic state in r²SCAN, but in the hybrids only at saddles with a narrow gap. \"HSE06, relaxed\" is no single point, but has each structure converged again in HSE06. At each charge DFT relaxed starting structures about the site, and for a full shell that stayed there a learned potential proposed more. The lowest form at the site was taken, which needn't be the lowest in the cell. Where hops were searched, it then settled, step by step, into any lower minimum that it reaches with its electrons kept, either over less than 0.2 eV or, if that minimum is no hop away, by a way no higher than its lowest hop. Values are for the settled form unless they say otherwise. Only forms with the H on metal were searched, and a hydroxyl beside trapped electrons may lie lower. Further electrons count as the defect's if a metal within 4.2 Å of the H has a good share of them, so their trap may be a new bond beside it. Some starts at −1 moved metals or an O by 1 to 3 Å to make room for one, and how fast such a form arises is unknown. The learned potential followed up only the first round of those starts, and only where that gave a new or lower form. A formation energy has the Fermi level at the conduction edge, counts O from ½O₂ and H from ½H₂ at rest, and has Kumagai and Oba's correction for a charge's images. A level (q/q′) is the Fermi level at which those charges tie. Levels are counted from the same method's conduction edge in the perfect cell, with its atoms at rest, so a negative one is in the gap and a positive one in the band. That edge is at Γ, from a 2×2×2 mesh. Electrons that spread over more than a quarter of the atoms are the band's, and give no value. Atoms' shares and charges, lengths and harmonic wavenumbers are r²SCAN's. A free energy adds the ideal gas and three modes for each atom that comes or goes, and no other change in the film's vibrations or edges. To see whether the glass itself had relaxed, each full shell's form was undone, with any missing O put back in the best of up to 25 holes. A form one hop away wasn't, and may include such a gain. It's the end of one of the lowest few hops, and others may end lower. In, Ga and Zn count as bonded to O within 2.65, 2.35 and 2.5 Å, and to H within 2.45, 2.2 and 2.25. A bond to O is broken or made if it passes that by 0.15 Å on both sides. Coordinates are in Å from the O, the vacant site, the H or the middle of two H.", "film's_making": "The film is modelled by 7 cubic, periodic and stoichiometric cells of 153 atoms, with no surface and no hydrogen of their own. A learned potential cooled each from a melt, at 30 K/ps from 1,900 to 700 K, at no pressure. Most compositions were cooled more slowly, but those like this one then tend to crystallise. 3 more of this film's cells were dropped for beginning to crystallise. r²SCAN relaxed the cells to zero pressure, though a cube keeps a shear stress of about 1 GPa, and aged them: it put a vacancy (neutral, and +2) or a proton at each O, or a hydride beside each metal atom, relaxed, undid that and relaxed again, and kept any form that was over 0.04 eV lower with no O–O or metal–metal bond. A wider search can still find lower ones. A sputtered or ALD film isn't made so, and its structure may differ.", "known_errors": "At 34 sites r²SCAN's search was repeated with twice the effort and another seed. Of their 60 forms, 49 kept their energy within 0.05 eV. Seven came out lower, by up to 0.4 eV (about 30% of r²SCAN's gap), and four higher, by up to 0.75. Forms in five compositions were relaxed again in cells eight times as large, in r²SCAN at the lower cutoff and with no new search. Some bare vacancies then gave their electrons to the band, and fell by 0.4 to 1.5 eV (30% of r²SCAN's gap or more), so the small cell can hold forms that a film wouldn't. They were all three neutral ones whose filled level lay within 0.3 eV of the conduction edge, three of 13 from there to 0.7, and seven of nine at +1 within 0.6, but none of 13 deeper forms. With electrons kept at the defect, 39 levels moved by 0.05 eV (root mean square; 4% of that gap), and 81 formation energies by 0.06, but 20 others, in which more than five atoms move over 0.5 Å, by 0.18 (15%). At the same structures, 16 r²SCAN levels differed in VASP by 0.04 eV, and 40 formation energies by 0.07 (root mean squares; 3 and 5% of the gap). From each method's conduction edge, 29 levels lay on average 0.57 eV higher in r²SCAN than in the RPA with G₀W₀'s edge, and 0.40 higher in HSE06 (19 and 14% of G₀W₀'s gap). DD-PBE0's and HISS's differed from the RPA's by 2 and 5% of it (root mean squares), though their gaps are 17% wider. Those tests were made before starts that rearrange the film were added at −1. With about twice the starts, that form's energy then stayed within 0.05 eV at 11 of 16 sites, fell at two, by up to 0.7 eV (about half of r²SCAN's gap), and rose at three, by up to 0.5. In cells eight times as large, 20 forms with two electrons trapped beside one H were relaxed again too. Five of the nine whose filled level lay over r²SCAN's conduction edge or within 0.3 eV of it gave them to the band, but none of 11 deeper ones. With their electrons kept, their levels moved by 0.05 eV (root mean square; 3% of r²SCAN's gap). ", "lab_check": "We found no measured thermodynamic level or formation energy of this defect in an amorphous film, so those and their trends with composition are unchecked. In crystalline ZnO, r²SCAN makes H on an O site a shallow donor, as is observed. Five of hydrogen's harmonic wavenumbers in crystalline ZnO and In₂O₃ were 5.3% from measured ones in r²SCAN (root mean square, with the stretches' anharmonicity taken out), which just misses our bar of 5%. This defect's two were 8% low and 5% high. HSE06's gap of amorphous InGaZnO₄ is 21% under measured ones, and DD-PBE0's and HISS's are 8 to 9% over.", "cell": {"atoms": "In18 Zn54 O81", "side_Å": 12.27, "film's_density_g/cm³": 6.03}, "site": "cell 2, site 130 (InZn3), an O that was chosen at random, apart from its cell's others", "that_O_in_the_perfect_film": {"its_metals_(and_how_many_O_each_has)": "Zn at 1.95 Å (5 O), Zn at 2.00 Å (5 O), Zn at 2.03 Å (4 O), In at 2.05 Å (5 O)", "Bader_charge_e": -1.26, "electron's_potential_energy_over_the_mean_at_O_eV": -0.43, "atoms_within_3.5_Å_xyz": "O 0.00 0.00 0.00; Zn 0.08 0.60 1.86; Zn -1.81 0.36 -0.78; Zn -0.31 -2.00 0.08; In 1.70 0.34 -1.10; O -2.01 -1.66 -0.99; O -2.33 0.54 1.60; O 0.93 -1.53 -2.39; O -0.80 -2.07 2.01; O -0.40 2.59 1.55; O 2.08 0.04 2.25; O -1.22 0.59 -2.79; Zn -0.99 -1.57 -2.71; O 3.12 -1.05 -0.53; O 2.87 1.97 -0.28; Zn 2.85 -1.54 1.31"}, "cell's_gap_eV": {"r²SCAN": 0.87, "HSE06": 1.97, "DD-PBE0": 2.68, "HISS": 2.86, "HSE06, relaxed": 2.02}, "calculated_static_permittivity_in_the_correction": 13.3, "charges": [{"charge": "+1", "starting_structures": "27", "hydrogen_is": "H on metal", "hydrogen": [{"nearest_O_Å": 2.744, "its_metals": "Zn at 1.78 Å (3 O), In at 1.90 Å (4 O)", "Bader_charge_e": -0.45}], "from_the_chosen_site_Å": 0.65, "film's_change": {"furthest_move": "Zn by 1.12 Å", "move_over_0.5_Å": "3 Zn and 3 O", "bonds_broken": "3 In–O and 4 Zn–O", "bonds_made": "1 In–O and 5 Zn–O"}, "atoms_within_3.5_Å_xyz": "H 0.00 0.00 0.00; Zn -1.67 -0.23 -0.58; In 1.87 0.00 -0.33; Zn 0.09 -0.25 2.28; O -0.26 1.95 1.92; O -1.19 0.03 -2.48; O -2.03 -0.12 2.02; Zn 0.82 -2.75 0.00; O 2.13 -0.40 1.93; O -0.09 -2.46 1.76; O -2.08 -2.20 -0.50; O 0.62 2.57 -1.66; O 0.73 -2.31 -2.00; In -0.25 3.12 0.19; O 2.12 0.18 -2.44; O 2.66 -1.95 -0.25; Zn -1.14 -2.38 -2.28", "H's_wavenumbers_cm⁻¹": [1360, 789, 563], "formation_energy_eV": {"r²SCAN": 2.8, "HSE06": 2.76, "DD-PBE0": 3.08, "HISS": 3.36, "HSE06, relaxed": 2.79}, "of_which_the_images'_correction_in_r²SCAN_eV": 0.09, "a_lower_form_one_hop_away": {"hop": "from H on metal to a hydroxyl", "barrier_in_r²SCAN_eV": 1.19, "formation_energy_eV": {"r²SCAN": 2.48, "HSE06": 2.35, "DD-PBE0": 2.67, "HISS": 3.01, "HSE06, relaxed": 2.37}}, "to_add_for_a_free_energy_eV": {"note": "Those two gases can't be in equilibrium together. In H₂, water sets a far lower potential for O, which wasn't calculated."}}, {"charge": "0", "starting_structures": "11, of which 7 gave electrons to the conduction band and 1 trapped their charge elsewhere in the film", "hydrogen_is": "H on metal", "hydrogen": [{"nearest_O_Å": 2.764, "its_metals": "Zn at 1.75 Å (3 O), In at 1.94 Å (2 O)", "Bader_charge_e": -0.44}], "trapped_electrons": {"of_the_highest_filled_level": "In with 2 O has 30% (and gains 0.67 e), Zn with 4 O has 5% (and gains 0.08 e)", "closest_of_those_metals": "In–Zn at 3.29 Å, against 3.35 in the perfect film"}, "from_the_chosen_site_Å": 0.56, "film's_change": {"furthest_move": "O by 2.75 Å", "move_over_0.5_Å": "5 O and 2 Zn", "bonds_broken": "3 In–O and 5 Zn–O", "bonds_made": "6 Zn–O"}, "trapped_electrons'_Kohn–Sham_level_eV": {"r²SCAN": -0.25, "HSE06": -0.86, "DD-PBE0": -1.53, "HISS": -1.47, "HSE06, relaxed": -0.69}, "formation_energy_eV": {"r²SCAN": 5.14, "HSE06": 5.01, "DD-PBE0": 5.02, "HISS": 5.33, "HSE06, relaxed": 5.0}}, {"charge": "−1", "starting_structures": "103, of which 65 gave electrons to the conduction band, 5 went to another place or bonding and 6 trapped their charge elsewhere in the film", "hydrogen_is": "H on metal", "hydrogen": [{"nearest_O_Å": 2.473, "its_metals": "Zn at 1.60 Å (3 O), In at 1.94 Å (4 O)", "Bader_charge_e": -0.48}], "trapped_electrons": {"of_the_highest_filled_level": "In with 4 O has 15% (and gains 0.64 e), Zn with 3 O has 13% (and gains 0.37 e)", "closest_of_those_metals": "In–Zn at 2.78 Å, against 3.30 in the perfect film"}, "from_the_chosen_site_Å": 1.84, "film's_change": {"furthest_move": "In by 0.34 Å"}, "atoms_within_3.5_Å_xyz": "H 0.00 0.00 0.00; Zn -1.13 -1.04 -0.45; In 0.32 1.88 0.36; O 0.32 0.97 2.25; O 1.16 1.69 -1.60; In 2.17 -1.44 -0.31; O -0.57 -1.05 -2.40; Zn 0.72 -1.01 2.43; O -1.52 -1.07 2.23; O -2.91 -0.26 -0.49; O -1.70 2.44 0.16; O -1.25 -3.06 -0.38; In 0.96 0.20 -3.18; Zn -1.53 0.85 2.98", "H's_wavenumbers_cm⁻¹": [1750, 723, 650], "trapped_electrons'_Kohn–Sham_level_eV": {"r²SCAN": 0.16, "HSE06": -0.43, "DD-PBE0": -1.1, "HISS": -0.94, "HSE06, relaxed": -0.46}, "formation_energy_eV": {"r²SCAN": 5.11, "HSE06": 4.71, "DD-PBE0": 4.41, "HISS": 4.71, "HSE06, relaxed": 4.68}, "of_which_the_images'_correction_in_r²SCAN_eV": 0.09, "to_add_for_a_free_energy_eV": {"for its H, against 0.05 bar of H₂": {"100 °C": 0.31}, "note": "Those two gases can't be in equilibrium together. In H₂, water sets a far lower potential for O, which wasn't calculated."}}], "level_(+1/−1)_from_the_conduction_edge_eV": {"r²SCAN": 1.16, "HSE06": 0.97, "DD-PBE0": 0.67, "HISS": 0.68, "HSE06, relaxed": 0.94}, "that_level_with_the_lower_forms_one_hop_away_eV": {"r²SCAN": 1.32, "HSE06": 1.18, "DD-PBE0": 0.87, "HISS": 0.85, "HSE06, relaxed": 1.15}, "stable_charge_at_the_conduction_edge,_before_any_hop": {"r²SCAN": "+1", "HSE06": "+1", "DD-PBE0": "+1", "HISS": "+1", "HSE06, relaxed": "+1"}, "those_methods_agree_on_it": true, "formation_energy_of_this_site's_vacancy_with_no_H,_before_any_settling_elsewhere,_by_charge_eV": {"+2": {"r²SCAN": 3.33, "HSE06": 3.54, "DD-PBE0": 4.17, "HISS": 4.52, "HSE06, relaxed": 3.58}, "0": {"r²SCAN": 3.35, "HSE06": 3.09, "DD-PBE0": 3.12, "HISS": 3.6, "HSE06, relaxed": 3.1}}, "energy_of_filling_it_from_H₂,_for_each_H,_with_electrons_at_the_conduction_edge_eV": {"from charge 0 to +1": {"r²SCAN": -0.55, "HSE06": -0.33, "DD-PBE0": -0.04, "HISS": -0.25, "HSE06, relaxed": -0.31}, "from charge +2 to +1": {"r²SCAN": -0.53, "HSE06": -0.77, "DD-PBE0": -1.09, "HISS": -1.16, "HSE06, relaxed": -0.8}}, "notes": ["At charge +1, the film doesn't go back once the defect is undone, but in r²SCAN stays 0.06 eV over where it began.", "At charge 0, in r²SCAN, the highest filled level lies over the conduction edge or within 0.6 eV of it, so in a larger cell the band may take its electrons.", "At charge −1, in r²SCAN, the highest filled level lies over the conduction edge or within 0.3 eV of it, so in a larger cell the band may take its electrons.", "At charge −1, a start whose charge was trapped further off, and so doesn't count as this defect's, lay 0.7 eV lower in the search.", "At charge −1, a start in which the vacancy or its H went to another place or bonding lay 0.5 eV lower in the search."], "note_on_the_runs": "A run of rough relaxations has up to four, with the time of all and the steps of the longest.", "run_times": ["rough r²SCAN relaxations of a search, in our DFT code, 21 runs (153 atoms): 42 to 503 s each on 8 vCPUs (AMD EPYC).", "relaxations with a learned potential, and not DFT (153 atoms): 5 s on one shared H100.", "rough r²SCAN relaxations of a search, in our DFT code, 37 runs (153 atoms): 60 to 1,449 s each on 4 vCPUs (AMD EPYC, AMD EPYC 9755, Intel Xeon).", "r²SCAN relaxation and single point, in our DFT code, 6 runs (153 atoms): 155 to 408 s each on 8 vCPUs (AMD EPYC, AMD EPYC 9755).", "single points in HSE06, DD-PBE0, HISS, with the search for lower states, in our DFT code, 3 runs (153 atoms): 39 to 94 s each on one H100.", "HSE06 relaxation and single point, in our DFT code, 3 runs (153 atoms): 27 to 56 s each on one H100.", "single points in HSE06, DD-PBE0, HISS, with the search for lower states, in our DFT code, 2 runs (153 atoms): 32 to 33 s each on one H200.", "HSE06 relaxation and single point, in our DFT code, 2 runs (153 atoms): 19 to 22 s each on one H200.", "r²SCAN force constants by finite differences, in our DFT code, 3 runs (153 atoms): 118 to 301 s each on 8 vCPUs (AMD EPYC, AMD EPYC 9755).", "the molecule O₂ in each method, in our DFT code (2 atoms): 72 s on one H200.", "the molecule H₂ in each method, in our DFT code (2 atoms): 55 s on one H200.", "r²SCAN relaxation and single point, in our DFT code (153 atoms): 11 s on one H200.", "single points in r²SCAN, HSE06, DD-PBE0, HISS, with the search for lower states, in our DFT code (153 atoms): 89 s on one H200.", "single points in HSE06, with the search for lower states, in our DFT code (153 atoms): 28 s on one H200."]}